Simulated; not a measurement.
{"material": "amorphous As₃₅Sb₃₁Se₃₄", "nominal_atomic_percent": {"As": 35.0, "Sb": 31.0, "Se": 34.0}, "how_its_cells_were_made": "A learned potential (a NEP) cooled 6 melts of about 100 atoms (starting temperature 1200 K) at 0.7 K/ps, under 0.3 GPa, and another, PET-MAD, annealed them. VASP, in r²SCAN+rVV10 without spin, then relaxed each glass's atoms and volume at 0 K. The melts were cooled under a load, which was chosen to bring six trial glasses near their measured densities. So fast a quench leaves more disorder than a real glass has, and the composition may really crystallise or unmix.", "cell": "Number 3 of 6. One cell's values scatter about the glass's.", "atoms_in_the_cell": {"As": 35, "Sb": 31, "Se": 34}, "structure": {"method": "A learned potential's quench, last relaxed in r²SCAN+rVV10 by our DFT code.", "cubic_cell_side_angstrom": 14.261, "positions_angstrom": {"As": [[11.14, 13.81, 6.06], [1.69, 9.17, 10.49], [9.87, 7.82, 2.12], [8.44, 11.66, 4.41], [1.74, 1.72, 7.88], [1.85, 1.45, 14.21], [12.43, 5.55, 5.22], [5.76, 3.42, 7.44], [8.28, 10.95, 0.03], [9.01, 13.34, 7.24], [9.15, 0.8, 10.79], [14.24, 13.17, 5.36], [9.87, 4.44, 3.37], [9.97, 7.9, 10.12], [0.42, 10.81, 11.72], [9.32, 13.16, 2.61], [11.18, 5.69, 1.63], [10.85, 11.0, 4.62], [7.44, 12.58, 12.59], [4.79, 5.29, 6.23], [7.51, 1.46, 2.29], [8.86, 6.62, 4.06], [2.24, 12.39, 12.35], [10.28, 0.71, 4.07], [7.63, 9.72, 3.07], [0.47, 13.93, 13.16], [12.27, 1.0, 0.41], [11.43, 11.84, 2.36], [10.69, 7.29, 5.62], [13.19, 6.27, 2.95], [8.23, 1.29, 7.93], [11.44, 8.8, 3.78], [7.87, 3.86, 2.05], [10.34, 4.15, 11.51], [0.33, 1.28, 5.84]], "Sb": [[5.44, 9.15, 4.53], [6.97, 7.93, 6.76], [5.39, 1.53, 0.57], [2.71, 11.98, 5.04], [10.03, 12.7, 9.7], [2.99, 11.7, 1.14], [5.98, 5.54, 2.99], [12.05, 9.65, 10.26], [4.27, 1.25, 6.89], [0.07, 3.36, 13.45], [10.09, 7.76, 12.78], [14.03, 9.46, 14.0], [3.35, 6.35, 8.28], [14.22, 9.07, 5.59], [7.89, 5.14, 13.71], [3.82, 11.06, 9.35], [7.99, 3.96, 10.14], [11.09, 5.6, 9.31], [3.05, 3.04, 11.62], [2.6, 4.16, 5.23], [3.57, 8.21, 12.15], [13.95, 7.41, 10.47], [12.69, 14.19, 2.94], [7.76, 10.74, 9.77], [12.34, 1.58, 7.37], [5.89, 0.65, 9.25], [0.1, 12.18, 7.89], [1.48, 1.26, 2.61], [8.97, 0.35, 13.44], [2.3, 5.77, 1.88], [7.66, 2.67, 5.7]], "Se": [[11.2, 13.37, 13.53], [0.18, 4.25, 2.35], [1.2, 4.05, 7.52], [4.0, 3.83, 2.4], [3.43, 13.83, 2.87], [2.25, 6.61, 4.4], [5.28, 8.21, 8.74], [5.33, 11.61, 5.21], [6.33, 10.93, 1.44], [6.3, 3.15, 12.98], [8.56, 9.92, 7.36], [4.32, 4.67, 9.98], [0.56, 2.52, 10.98], [12.98, 14.03, 9.13], [2.15, 4.99, 13.09], [12.66, 10.24, 7.4], [7.29, 6.2, 11.31], [13.54, 7.06, 12.99], [2.2, 9.78, 6.67], [2.1, 10.31, 3.16], [7.81, 9.1, 12.81], [2.67, 13.33, 10.2], [11.39, 10.04, 12.9], [4.84, 10.46, 11.7], [2.49, 8.88, 0.14], [10.57, 2.54, 0.67], [8.95, 5.03, 7.92], [13.8, 6.78, 6.78], [5.41, 13.54, 13.47], [6.05, 1.25, 4.22], [6.06, 12.38, 8.48], [11.25, 2.02, 10.82], [6.26, 6.8, 0.73], [0.42, 12.43, 0.81]]}}, "density": {"method": "The volume that VASP's r²SCAN+rVV10 gave after the learned potential's quench.", "known_error": "It was about 4% under the measured density in 32 chalcogenide glasses and films.", "g_per_cm3": 5.2}, "thermal_conductivity": {"method": "Calculated by the harmonic theory of Allen and Feldman, in r²SCAN+rVV10 without spin, by our plane-wave PAW DFT code. That relaxed the cell's atoms again at its volume, to 0.003 eV/Å, and found its force constants by perturbation theory, at 300 eV and Γ. They were interpolated to 4×4×4 wavevectors. The long-ranged forces of the Born charges are left out in this cell, where the filled and empty levels at that k-point, which may be a defect's, lie within 0.5 eV, and the levels there are smeared by 0.05 eV. A mode's diffusivity sums its couplings to the others by the heat flux, and we gave that sum's delta function a Gaussian's standard deviation of 0.36 meV, which is four spacings of the lower half of the modes. The modes have Bose–Einstein statistics, and the structure is frozen at every temperature. Anharmonicity, the long free paths of sound waves, any electrons' heat and a film's interfaces are left out.", "known_error": "It usually reads low, and it failed its check on changes. For about 35 chalcogenide glasses and films at room temperature, it gave a median of about 0.75 of the measured value, and 0.6 to 1.15 for eight in ten. Most bulk selenides read about 0.7, as did Ge₂Sb₂Te₅, the best-measured film, while one laboratory's films and two Te-rich glasses mostly read high. It followed the changes among bulk Ge–Ga–Se glasses, but among like tellurides it did worse than assuming none. Other temperatures are unchecked, and many such glasses soften or crystallise below 600 K.", "at_300_k_w_per_m_k": 0.146, "along_x_y_and_z_at_300_k_w_per_m_k": [0.145, 0.144, 0.148], "by_temperature_w_per_m_k": {"100 K": 0.134, "150 K": 0.141, "200 K": 0.143, "250 K": 0.145, "300 K": 0.146, "400 K": 0.146, "500 K": 0.147, "600 K": 0.147}}, "run_times": ["r²SCAN+rVV10 relaxation, perturbation theory and Allen–Feldman sums in our DFT code (100 atoms): 903 s on 16 vCPUs (AMD EPYC)."]}